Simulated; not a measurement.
{"material": "amorphous SiO₂/largely crystalline HfO₂ with an oxide layer of 75% Nd and 25% Sm", "family": "dipole layers between amorphous silica and largely crystalline hafnia", "design": {"dopant": "Sm", "codopant": "Nd", "share": 75}, "added_cations_1e14_per_cm2": {"Nd": 5.44, "Sm": 1.81}, "method": "Learned potentials made this structure. NEP89 quenched the two films, and PET-MAD relaxed them, and then, with every mass set to 25 u, melted the middle of the stack at 5000 K, held it at 3200 K for 4.5 ps, cooled it to 1400 K in 9 ps and then to 100 K, and relaxed it. r²SCAN in our DFT code at 500 eV (PAW, Γ point, dipole correction) then relaxed it for up to 12 steps, towards 0.12 eV/Å. Atoms tagged 0 stayed where the potentials put them, and those tagged 2 moved as one body. The undoped stacks' and crystalline oxides' values were calculated beforehand in our DFT code, with the same PAW files. A threshold shift is the vacuum step of a blank, which is the same stack with a layer of HfO₂, less this stack's. The learned potential is poor for open 4f shells, so it melted La in place of Nd, and only the DFT relaxation tells the two apart. There Nd is trivalent, with its 4f electrons held in the core, so their levels are left out of the gap. The learned potential is poor for open 4f shells, so it melted Y in place of Sm, and only the DFT relaxation tells the two apart. There Sm is trivalent, with its 4f electrons held in the core, so their levels are left out of the gap.", "check_against_measurements": "This method missed its check: for six elements, differences between mean shifts were 0.32 V off, where 0.25 was allowed and predicting no change gives 0.44. That supports a large change's direction, and not its size. The other quantities are unchecked. No measured shift was compared for Nd. No measured shift was compared for Sm.", "limits": "There is no silicon channel, gate metal or fixed charge, and the layer was put at the interface by hand. The potentials have no explicit long-range electrostatics. PET-MAD's energies favour large dipoles more than r²SCAN's do, so it probably exaggerates differences between layers. The slab's free faces can set its gap. The melt's height is fixed by an assumed volume for each oxide, which the added thickness mostly repeats.", "note": "This is one small glass. Its step scatters from glass to glass by 0.6 to 1.2 V, depending on the layer, so only the mean of many is a prediction. A state's shares are as our DFT code divides it among the atoms, and another division would give other shares.", "caution": "Some of these results are doubtful; see the notes after them.", "zero_of_the_shifts": "The blank only adds HfO₂ to HfO₂, which should shift nothing, yet its vacuum step lies 0.26 ± 0.05 V from that of the stack with no layer, for an unknown cause. So the zero of these shifts is unsure by about that much, and those from the blank were mostly more negative than the measured ones.", "threshold_shift_of_all_cells_V": {"mean": -0.48, "standard_error": 0.07, "cells": 128, "mean_from_the_stack_with_no_layer": -0.215}, "r2SCAN": {"vacuum_step_hafnia_less_silica_eV": -1.516, "slab_gap_eV": 3.891, "highest_filled_state_shares": {"O": 0.93, "Si": 0.0, "Hf": 0.01, "Nd": 0.04, "Sm": 0.01}, "lowest_empty_state_shares": {"O": 0.4, "Si": 0.0, "Hf": 0.6, "Nd": 0.0, "Sm": 0.0}, "threshold_shift_V": -0.102, "largest_force_left_eV_per_angstrom": 0.148, "dopants": {"Nd": {"effective_coordination_number": 5.53, "oxygen_bond_angstrom": 2.393, "share_of_its_oxygens_on_Si": 0.32, "share_of_its_oxygens_on_Hf": 0.6}, "Sm": {"effective_coordination_number": 5.94, "oxygen_bond_angstrom": 2.331, "share_of_its_oxygens_on_Si": 0.45, "share_of_its_oxygens_on_Hf": 0.45}}, "Si_O_Si_bridges": 43, "oxygens_on_one_Si": 10, "O_O_bonds": 0}, "structure_from_the_learned_potentials": {"cell_angstrom": [10.5, 10.5, 29.0], "elements": "O O O O Si O Si O O O O O Si O O Si Si Si O Si Si O O O Si O Si O O Si O O O Si O O O O O Si Si O O Si O O O O O Si Si O O O O O O Si Si O Si O O O Si Si O O Si O O Si O O Hf Hf O O O O O O O O O Hf Hf O Hf O Hf Hf Hf Hf O O Hf O Hf O O O O O O O O Hf Hf O Hf Hf Hf O O O Hf O O O O O O Hf O Hf O O O O O O Hf Hf O O O Hf O O O O Hf Hf O O Nd O O O O O Nd Nd O Nd O O Nd Sm Nd O O Sm", "tags": "10110000110111101011100100001110110111110001000101110100000011100101001011211212112221121211122221221211121222221122222121121111121221211112221211111111111111111111", "positions_angstrom": [[4.191, 7.691, 10.706], [8.443, 6.073, 7.636], [6.258, 6.641, 11.876], [4.781, 8.173, 13.439], [9.724, 2.888, 8.117], [2.887, 0.908, 7.822], [4.263, 3.494, 6.789], [10.034, 6.24, 5.626], [1.038, 8.836, 9.786], [9.748, 1.901, 9.46], [4.219, 4.968, 6.123], [10.062, 6.624, 10.035], [3.365, 1.812, 9.088], [4.972, 5.419, 9.939], [10.258, 5.228, 12.995], [7.697, 0.242, 5.647], [0.472, 1.764, 10.571], [8.454, 5.959, 6.003], [5.276, 10.112, 11.885], [0.345, 3.733, 12.983], [6.382, 5.394, 10.816], [3.634, 6.554, 7.984], [2.22, 6.694, 5.82], [0.424, 3.081, 11.515], [1.938, 1.7, 6.735], [7.77, 4.581, 5.412], [6.352, 8.117, 5.906], [4.83, 7.526, 5.762], [7.729, 5.496, 9.937], [5.848, 0.42, 10.602], [4.277, 10.498, 14.462], [3.028, 2.708, 6.033], [8.916, 8.859, 8.862], [9.097, 5.674, 9.093], [8.655, 2.882, 6.93], [6.825, 1.543, 11.262], [0.773, 8.078, 12.04], [3.791, 5.958, 12.768], [2.036, 1.841, 10.049], [5.295, 9.752, 13.465], [7.491, 9.409, 8.29], [9.236, 10.458, 5.203], [0.541, 7.594, 7.721], [0.686, 9.744, 12.515], [6.641, 9.567, 5.174], [3.904, 3.24, 8.382], [10.012, 4.357, 8.752], [6.655, 9.945, 9.584], [6.643, 8.289, 7.489], [3.744, 6.501, 9.635], [6.268, 2.654, 12.362], [3.77, 8.463, 16.483], [7.672, 0.173, 7.281], [0.148, 0.373, 11.409], [0.144, 10.117, 7.488], [0.609, 8.67, 5.319], [5.844, 3.1, 6.618], [0.024, 8.908, 8.569], [0.727, 7.261, 6.12], [7.322, 1.73, 5.095], [0.936, 7.364, 10.55], [2.028, 10.356, 13.147], [2.168, 6.366, 10.161], [1.306, 0.767, 5.563], [0.179, 10.134, 5.858], [4.719, 7.134, 12.179], [0.671, 2.4, 7.536], [9.819, 5.208, 16.019], [3.73, 6.478, 6.387], [7.495, 7.1, 5.36], [4.607, 1.107, 9.821], [7.357, 3.101, 6.001], [7.707, 3.406, 18.261], [5.413, 1.926, 20.073], [7.402, 7.119, 23.477], [1.066, 3.502, 19.809], [7.518, 5.551, 19.552], [8.55, 1.87, 23.905], [7.741, 0.5, 18.729], [8.876, 3.621, 22.092], [9.156, 1.899, 16.326], [4.904, 8.808, 20.269], [3.299, 5.366, 23.903], [0.902, 3.617, 21.899], [0.863, 8.869, 23.858], [1.115, 0.05, 19.686], [9.103, 1.897, 18.298], [8.551, 8.868, 23.905], [6.188, 3.825, 19.634], [6.15, 3.622, 21.893], [3.588, 5.449, 17.695], [3.582, 8.721, 18.529], [0.806, 7.232, 19.76], [7.402, 3.619, 23.479], [3.305, 8.873, 23.902], [6.109, 8.871, 23.846], [4.741, 8.872, 22.372], [2.321, 4.706, 16.321], [9.993, 8.87, 22.383], [3.304, 1.87, 23.901], [10.249, 0.106, 18.146], [3.621, 3.619, 22.084], [4.927, 10.352, 18.184], [10.128, 8.907, 20.204], [2.655, 4.178, 18.918], [3.626, 7.12, 22.092], [7.361, 5.972, 16.695], [4.741, 1.871, 22.372], [7.405, 0.118, 23.478], [0.86, 1.871, 23.86], [9.993, 1.87, 22.384], [2.155, 3.618, 23.482], [6.118, 10.488, 19.73], [10.391, 3.586, 18.129], [8.874, 7.123, 22.087], [6.104, 5.37, 23.849], [2.155, 7.119, 23.483], [6.152, 7.118, 21.89], [0.904, 7.122, 21.898], [2.339, 6.917, 18.457], [3.624, 0.122, 22.085], [5.104, 3.999, 17.947], [8.228, 8.914, 16.459], [2.159, 0.119, 23.484], [2.288, 10.176, 17.934], [6.196, 7.012, 19.827], [4.584, 5.754, 15.659], [10.117, 1.877, 20.199], [7.315, 8.64, 19.433], [0.857, 5.374, 23.85], [1.853, 3.879, 13.77], [8.547, 5.372, 23.902], [4.738, 5.369, 22.374], [2.86, 5.613, 14.531], [6.109, 1.872, 23.846], [4.977, 5.355, 20.288], [0.072, 5.365, 20.223], [8.879, 5.365, 17.805], [5.031, 7.077, 18.196], [8.877, 0.119, 22.093], [0.903, 0.118, 21.903], [6.152, 0.119, 21.892], [8.884, 9.095, 18.267], [9.989, 5.373, 22.378], [6.6, 4.093, 11.71], [10.126, 2.651, 13.948], [8.562, 0.734, 14.435], [1.984, 1.547, 15.858], [4.693, 2.533, 12.559], [9.8, 7.18, 18.268], [2.166, 1.748, 19.683], [4.523, 2.65, 15.611], [2.129, 9.583, 15.478], [6.273, 3.888, 15.742], [1.604, 7.112, 14.769], [9.888, 6.904, 14.38], [6.742, 9.687, 14.17], [2.166, 8.841, 20.071], [5.986, 7.896, 16.011], [3.245, 1.877, 13.931], [3.578, 1.854, 17.655], [7.066, 2.498, 13.775], [10.15, 9.531, 13.773], [0.523, 3.282, 15.905]]}, "structure_after_r2SCAN": {"cell_angstrom": [10.5, 10.5, 29.0], "elements": "O O O O Si O Si O O O O O Si O O Si Si Si O Si Si O O O Si O Si O O Si O O O Si O O O O O Si Si O O Si O O O O O Si Si O O O O O O Si Si O Si O O O Si Si O O Si O O Si O O Hf Hf O O O O O O O O O Hf Hf O Hf O Hf Hf Hf Hf O O Hf O Hf O O O O O O O O Hf Hf O Hf Hf Hf O O O Hf O O O O O O Hf O Hf O O O O O O Hf Hf O O O Hf O O O O Hf Hf O O Nd O O O O O Nd Nd O Nd O O Nd Sm Nd O O Sm", "tags": "10110000110111101011100100001110110111110001000101110100000011100101001011211212112221121211122221221211121222221122222121121111121221211112221211111111111111111111", "positions_angstrom": [[4.279, 7.645, 10.666], [8.443, 6.073, 7.636], [6.223, 6.378, 11.899], [4.974, 8.018, 13.417], [9.724, 2.888, 8.117], [2.887, 0.908, 7.822], [4.263, 3.494, 6.789], [10.034, 6.24, 5.626], [1.071, 8.834, 9.758], [9.71, 1.849, 9.403], [4.219, 4.968, 6.123], [10.073, 6.634, 9.971], [3.379, 1.8, 9.087], [4.957, 5.368, 9.847], [10.031, 5.263, 12.778], [7.697, 0.242, 5.647], [0.446, 1.738, 10.498], [8.454, 5.959, 6.003], [5.065, 10.013, 11.83], [0.202, 3.819, 12.745], [6.37, 5.283, 10.693], [3.634, 6.554, 7.984], [2.22, 6.694, 5.82], [0.402, 3.14, 11.296], [1.938, 1.7, 6.735], [7.77, 4.581, 5.412], [6.352, 8.117, 5.906], [4.83, 7.526, 5.762], [7.733, 5.568, 9.904], [5.786, 0.302, 10.613], [4.124, 10.269, 14.392], [3.028, 2.708, 6.033], [8.918, 8.87, 8.866], [9.103, 5.676, 9.074], [8.655, 2.882, 6.93], [6.824, 1.301, 11.394], [0.686, 8.025, 11.965], [3.661, 5.968, 12.651], [2.043, 1.749, 10.052], [5.253, 9.67, 13.42], [7.491, 9.409, 8.29], [9.236, 10.458, 5.203], [0.541, 7.594, 7.721], [0.605, 9.662, 12.403], [6.641, 9.567, 5.174], [3.904, 3.24, 8.382], [10.012, 4.357, 8.752], [6.626, 9.867, 9.592], [6.643, 8.289, 7.489], [3.756, 6.478, 9.611], [6.19, 2.606, 12.227], [3.539, 7.98, 16.2], [7.672, 0.173, 7.281], [0.045, 0.379, 11.378], [0.144, 10.117, 7.488], [0.609, 8.67, 5.319], [5.844, 3.1, 6.618], [0.024, 8.908, 8.569], [0.727, 7.261, 6.12], [7.322, 1.73, 5.095], [0.942, 7.341, 10.498], [1.992, 10.208, 12.958], [2.188, 6.363, 10.14], [1.306, 0.767, 5.563], [0.179, 10.134, 5.858], [4.737, 7.027, 12.134], [0.671, 2.4, 7.536], [9.558, 5.025, 15.795], [3.73, 6.478, 6.387], [7.495, 7.1, 5.36], [4.653, 1.107, 9.778], [7.357, 3.101, 6.001], [7.426, 2.93, 17.909], [5.209, 1.474, 19.747], [7.197, 6.691, 23.138], [0.817, 3.053, 19.469], [7.335, 5.079, 19.339], [8.344, 1.441, 23.566], [7.542, 0.033, 18.328], [8.671, 3.192, 21.753], [8.923, 1.569, 15.914], [4.719, 8.378, 19.94], [3.094, 4.937, 23.563], [0.697, 3.188, 21.56], [0.658, 8.44, 23.518], [0.88, -0.353, 19.332], [8.87, 1.453, 17.862], [8.346, 8.439, 23.566], [5.998, 3.378, 19.347], [5.945, 3.193, 21.553], [3.421, 5.039, 17.441], [3.368, 8.31, 18.222], [0.615, 6.822, 19.461], [7.197, 3.191, 23.139], [3.1, 8.444, 23.562], [5.904, 8.442, 23.507], [4.536, 8.443, 22.033], [2.072, 4.664, 16.046], [9.788, 8.441, 22.044], [3.099, 1.441, 23.562], [10.042, -0.323, 17.736], [3.416, 3.191, 21.745], [4.735, 9.927, 17.851], [9.902, 8.519, 19.863], [2.352, 3.616, 18.402], [3.42, 6.692, 21.753], [7.065, 5.534, 16.59], [4.536, 1.443, 22.032], [7.2, -0.31, 23.139], [0.655, 1.442, 23.521], [9.788, 1.442, 22.045], [1.95, 3.19, 23.143], [5.928, 10.048, 19.371], [10.063, 3.218, 17.841], [8.669, 6.694, 21.748], [5.899, 4.942, 23.51], [1.95, 6.691, 23.144], [5.946, 6.69, 21.551], [0.698, 6.694, 21.559], [2.21, 6.452, 18.305], [3.419, -0.306, 21.746], [4.868, 3.562, 17.735], [8.176, 8.153, 16.084], [1.954, -0.31, 23.144], [2.107, 9.799, 17.624], [6.015, 6.562, 19.511], [4.462, 5.408, 15.435], [9.893, 1.443, 19.822], [7.086, 8.176, 18.982], [0.652, 4.945, 23.511], [1.691, 3.922, 13.542], [8.342, 4.944, 23.562], [4.533, 4.94, 22.035], [2.664, 5.601, 14.362], [5.904, 1.444, 23.506], [4.748, 4.932, 19.954], [-0.127, 4.935, 19.896], [8.695, 4.98, 17.586], [4.831, 6.666, 17.908], [8.672, -0.309, 21.753], [0.698, -0.31, 21.564], [5.947, -0.31, 21.553], [8.7, 8.647, 17.893], [9.784, 4.944, 22.038], [6.627, 3.844, 11.298], [9.988, 2.652, 13.616], [8.504, 0.802, 13.819], [1.794, 1.29, 15.669], [4.616, 2.521, 12.362], [9.636, 6.765, 18.015], [1.947, 1.32, 19.419], [4.297, 2.357, 15.458], [2.035, 9.38, 15.236], [6.125, 3.534, 15.668], [1.381, 7.088, 14.611], [9.68, 6.87, 14.335], [6.731, 9.859, 13.982], [1.941, 8.461, 19.752], [5.784, 7.384, 15.85], [3.079, 1.739, 13.694], [3.402, 1.458, 17.423], [6.965, 2.638, 13.65], [10.079, 9.487, 13.669], [0.388, 3.099, 15.654]]}, "notes_on_the_results": {"known_limit": "Where our DFT code holds a lanthanide's 4f shell in the core, it uses pslibrary's PAW files with an added f projector. That projector was set by agreement with VASP, so a repeat in VASP isn't wholly independent. "}, "run_times": ["melt and quench of 2 cells with the learned potential PET-MAD, 64 runs (164 atoms): 2,916 to 4,838 s each on 4 vCPUs (AMD EPYC, Intel Xeon).", "r²SCAN relaxation in our DFT code, 128 runs (164 atoms): 154 to 1,115 s each on 16 vCPUs (AMD EPYC, Intel Xeon).", "HSE06 single point in our DFT code, 4 runs (164 atoms): 474 to 1,267 s each on 16 vCPUs (AMD EPYC, Intel Xeon)."]}